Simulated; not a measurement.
{"material": "amorphous SiO₂/largely crystalline HfO₂ with an oxide layer of 50% In and 50% Sn", "family": "dipole layers between amorphous silica and largely crystalline hafnia", "design": {"dopant": "Sn", "codopant": "In", "share": 50}, "added_cations_1e14_per_cm2": {"In": 3.63, "Sn": 3.63}, "method": "Learned potentials made this structure. NEP89 quenched the two films, and PET-MAD relaxed them, and then, with every mass set to 25 u, melted the middle of the stack at 5000 K, held it at 3200 K for 4.5 ps, cooled it to 1400 K in 9 ps and then to 100 K, and relaxed it. r²SCAN at 500 eV (PAW, Γ point, dipole correction) then relaxed it for up to 12 steps, towards 0.12 eV/Å. Atoms tagged 0 stayed where the potentials put them, and those tagged 2 moved as one body. The undoped stacks' and crystalline oxides' values were calculated beforehand in the DFT code, with the same PAW files. A threshold shift is the vacuum step of a blank, which is the same stack with a layer of HfO₂, less this stack's.", "check_against_measurements": "This method missed its check: for six elements, differences between mean shifts were 0.32 V off, where 0.25 was allowed and predicting no change gives 0.44. That supports a large change's direction, and not its size. The other quantities are unchecked. No measured shift was compared for In. No measured shift was compared for Sn.", "limits": "There is no silicon channel, gate metal or fixed charge, and the layer was put at the interface by hand. The potentials have no explicit long-range electrostatics. PET-MAD's energies favour large dipoles more than r²SCAN's do, so it probably exaggerates differences between layers. The slab's free faces can set its gap. The melt's height is fixed by an assumed volume for each oxide, which the added thickness mostly repeats.", "note": "This is one small glass. Its step scatters from glass to glass by 0.6 to 1.2 V, depending on the layer, so only the mean of many is a prediction. A state's shares are as the DFT code divides it among the atoms, and another division would give other shares.", "zero_of_the_shifts": "The blank only adds HfO₂ to HfO₂, which should shift nothing, yet its vacuum step lies 0.26 ± 0.05 V from that of the stack with no layer, for an unknown cause. So the zero of these shifts is unsure by about that much, and those from the blank were mostly more negative than the measured ones. This layer's mean shift is negative from the blank and positive from the stack with no layer, so the calculation doesn't show which way it moves a threshold.", "threshold_shift_of_all_cells_V": {"mean": -0.106, "standard_error": 0.069, "cells": 125, "mean_from_the_stack_with_no_layer": 0.149}, "r2SCAN": {"vacuum_step_hafnia_less_silica_eV": -2.892, "slab_gap_eV": 2.671, "highest_filled_state_shares": {"Si": 0.03, "O": 0.95, "Hf": 0.0, "In": 0.01, "Sn": 0.0}, "lowest_empty_state_shares": {"Si": 0.04, "O": 0.53, "Hf": 0.03, "In": 0.06, "Sn": 0.34}, "threshold_shift_V": 1.276, "largest_force_left_eV_per_angstrom": 0.076, "dopants": {"In": {"effective_coordination_number": 4.8, "oxygen_bond_angstrom": 2.137, "share_of_its_oxygens_on_Si": 0.42, "share_of_its_oxygens_on_Hf": 0.63}, "Sn": {"effective_coordination_number": 4.57, "oxygen_bond_angstrom": 2.004, "share_of_its_oxygens_on_Si": 0.42, "share_of_its_oxygens_on_Hf": 0.47}}, "Si_O_Si_bridges": 39, "oxygens_on_one_Si": 18, "O_O_bonds": 0}, "structure_from_the_learned_potentials": {"cell_angstrom": [10.5, 10.5, 29.0], "elements": "Si O Si O O O O O O Si O O O O Si Si O Si O Si O O O O Si O Si Si O O Si O O Si Si Si O O O Si O Si O O O Si Si Si Si O O O O O O O O O O O Si Si O O Si O O Si O O O O Hf O O O O O O O O O O O Hf Hf Hf O Hf O O O O O Hf Hf O O Hf O Hf O O O Hf O O O O Hf Hf O O Hf O O O O Hf Hf O O Hf Hf O O Hf O O Hf O O O Hf Hf O O O Hf O Hf O Hf O O O O In O In O In Sn O O O Sn O In O O Sn O Sn O O", "tags": "1110101011001010111000011000011000001001101011011110011011100010000111001111212221121112122211122121222212112221222121112112111221111221122122221111111111111111111111", "positions_angstrom": [[5.079, 4.324, 11.444], [0.328, 1.138, 10.604], [5.972, 6.359, 16.393], [9.895, 1.526, 6.084], [3.365, 1.732, 12.281], [2.95, 8.216, 5.362], [8.05, 10.439, 16.493], [3.954, 6.67, 8.786], [5.753, 0.006, 11.678], [8.17, 0.858, 13.376], [7.539, 0.433, 5.315], [5.524, 9.154, 5.287], [3.534, 4.411, 11.948], [8.316, 4.594, 7.727], [7.07, 9.649, 11.321], [4.426, 3.384, 8.61], [9.553, 3.715, 18.198], [7.184, 4.8, 8.842], [2.352, 2.629, 10.044], [0.412, 2.685, 6.627], [1.203, 8.597, 7.273], [1.874, 0.763, 8.251], [1.94, 2.366, 6.21], [7.038, 6.417, 9.163], [6.246, 7.11, 10.392], [10.326, 4.081, 6.062], [7.068, 9.426, 5.757], [8.041, 10.284, 8.356], [0.317, 2.795, 8.256], [5.303, 8.367, 9.93], [4.339, 8.666, 15.299], [9.375, 7.399, 7.307], [2.1, 6.208, 6.856], [9.219, 7.242, 5.69], [4.06, 9.236, 6.016], [2.875, 1.327, 7.061], [4.405, 9.422, 13.875], [3.12, 4.274, 8.281], [8.546, 5.795, 5.365], [9.218, 1.033, 16.058], [9.318, 5.186, 13.078], [1.636, 7.568, 6.083], [7.156, 8.004, 11.41], [5.764, 4.244, 8.256], [8.845, 2.137, 12.546], [2.706, 3.064, 11.588], [8.265, 1.59, 6.192], [3.994, 8.251, 9.01], [1.384, 7.556, 10.263], [4.806, 3.246, 10.212], [7.641, 10.132, 9.881], [0.289, 7.352, 5.157], [3.415, 0.221, 6.017], [7.675, 4.031, 10.144], [2.628, 8.567, 9.85], [9.588, 9.929, 8.021], [5.528, 5.87, 11.156], [1.223, 3.425, 12.168], [8.201, 10.081, 12.428], [7.849, 1.303, 7.771], [10.303, 8.498, 8.07], [2.657, 5.803, 8.331], [1.579, 6.111, 9.505], [7.112, 9.356, 7.389], [8.732, 4.411, 6.183], [4.313, 8.902, 7.568], [8.168, 8.371, 5.156], [1.14, 1.809, 9.328], [1.446, 1.568, 14.22], [0.018, 8.154, 9.624], [4.19, 2.051, 7.707], [7.878, 3.098, 5.691], [2.571, 1.963, 19.739], [4.399, 5.935, 20.144], [0.708, 6.01, 20.085], [8.314, 2.404, 16.158], [0.736, 4.283, 23.844], [4.334, 1.75, 15.148], [4.237, 4.284, 23.844], [0.737, 9.533, 23.844], [9.489, 1.874, 21.834], [5.996, 8.922, 18.294], [7.51, 5.837, 16.304], [7.737, 9.532, 23.843], [7.712, 10.018, 18.489], [2.549, 5.741, 15.742], [5.986, 7.508, 19.794], [4.238, 9.532, 23.844], [4.209, 9.949, 18.38], [5.988, 9.85, 22.024], [5.986, 1.876, 21.834], [9.488, 9.849, 22.023], [4.268, 0.724, 20.133], [0.311, 0.934, 16.576], [6.04, 2.158, 19.694], [2.486, 8.382, 23.415], [4.234, 7.092, 23.782], [2.746, 1.1, 17.903], [9.488, 3.132, 23.416], [4.662, 5.354, 16.26], [4.238, 5.717, 22.314], [7.74, 4.283, 23.844], [7.74, 7.091, 23.784], [4.239, 1.842, 23.791], [9.498, 7.473, 19.756], [2.487, 4.601, 22.026], [2.602, 5.929, 18.217], [4.174, 8.479, 19.934], [9.488, 4.596, 22.022], [5.988, 3.132, 23.417], [9.488, 8.381, 23.415], [4.13, 3.269, 19.631], [0.738, 7.09, 23.788], [4.239, 0.47, 22.318], [2.482, 7.128, 21.83], [0.661, 8.557, 19.975], [0.738, 1.842, 23.79], [5.955, 0.966, 18.036], [7.807, 4.736, 18.461], [9.704, 2.326, 19.743], [2.489, 1.88, 21.836], [9.34, 0.818, 18.619], [2.378, 1.837, 15.931], [2.488, 3.134, 23.419], [2.39, 3.695, 16.615], [6.082, 3.666, 18.065], [2.391, 7.49, 19.694], [5.989, 4.6, 22.026], [5.988, 7.125, 21.832], [4.374, 4.858, 18.43], [7.796, 8.523, 19.992], [0.854, 0.855, 20.166], [1.818, 5.5, 14.017], [7.739, 0.467, 22.317], [0.737, 5.719, 22.314], [9.427, 8.688, 17.92], [7.808, 3.215, 19.899], [7.738, 1.841, 23.786], [0.739, 0.469, 22.317], [7.634, 5.929, 20.131], [7.74, 5.716, 22.315], [9.491, 7.125, 21.832], [5.988, 8.382, 23.414], [2.489, 9.853, 22.027], [6.708, 1.171, 14.024], [2.401, 8.943, 18.224], [5.914, 6.319, 18.102], [9.362, 7.118, 16.294], [1.119, 3.337, 19.475], [8.017, 4.092, 12.102], [5.713, 7.733, 15.601], [6.326, 1.686, 16.09], [0.355, 1.75, 12.572], [3.124, 7.616, 15.47], [6.056, 3.694, 12.56], [9.384, 0.669, 14.433], [0.686, 4.936, 18.276], [1.173, 7.417, 11.835], [0.61, 10.07, 18.304], [9.335, 6.174, 18.222], [0.655, 5.872, 16.5], [4.785, 0.767, 13.247], [4.28, 9.842, 16.396], [0.267, 6.432, 13.261], [10.01, 7.736, 14.521], [7.389, 0.65, 20.2]]}, "structure_after_r2SCAN": {"cell_angstrom": [10.5, 10.5, 29.0], "elements": "Si O Si O O O O O O Si O O O O Si Si O Si O Si O O O O Si O Si Si O O Si O O Si Si Si O O O Si O Si O O O Si Si Si Si O O O O O O O O O O O Si Si O O Si O O Si O O O O Hf O O O O O O O O O O O Hf Hf Hf O Hf O O O O O Hf Hf O O Hf O Hf O O O Hf O O O O Hf Hf O O Hf O O O O Hf Hf O O Hf Hf O O Hf O O Hf O O O Hf Hf O O O Hf O Hf O Hf O O O O In O In O In Sn O O O Sn O In O O Sn O Sn O O", "tags": "1110101011001010111000011000011000001001101011011110011011100010000111001111212221121112122211122121222212112221222121112112111221111221122122221111111111111111111111", "positions_angstrom": [[4.995, 4.27, 11.468], [0.272, 1.029, 10.523], [5.665, 6.131, 16.236], [9.895, 1.526, 6.084], [3.286, 1.587, 12.226], [2.95, 8.216, 5.362], [7.732, 10.3, 16.39], [3.954, 6.67, 8.786], [5.666, -0.119, 11.622], [8.026, 0.809, 13.323], [7.539, 0.433, 5.315], [5.524, 9.154, 5.287], [3.462, 4.28, 12.024], [8.316, 4.594, 7.727], [7.01, 9.555, 11.275], [4.426, 3.384, 8.61], [9.255, 3.526, 18.133], [7.192, 4.744, 8.848], [2.246, 2.646, 10.085], [0.412, 2.685, 6.627], [1.203, 8.597, 7.273], [1.874, 0.763, 8.251], [1.94, 2.366, 6.21], [7.049, 6.341, 9.236], [6.202, 7.033, 10.415], [10.326, 4.081, 6.062], [7.068, 9.426, 5.757], [8.041, 10.284, 8.356], [0.317, 2.795, 8.256], [5.317, 8.324, 9.922], [4.04, 8.439, 15.153], [9.375, 7.399, 7.307], [2.1, 6.208, 6.856], [9.219, 7.242, 5.69], [4.06, 9.236, 6.016], [2.875, 1.327, 7.061], [4.187, 9.213, 13.744], [3.12, 4.274, 8.281], [8.546, 5.795, 5.365], [8.946, 0.893, 16.048], [9.06, 5.332, 13.036], [1.636, 7.568, 6.083], [7.114, 7.921, 11.439], [5.764, 4.244, 8.256], [8.782, 2.06, 12.519], [2.606, 2.96, 11.644], [8.265, 1.59, 6.192], [4.002, 8.248, 9.005], [1.388, 7.57, 10.254], [4.764, 3.225, 10.211], [7.617, 10.076, 9.871], [0.289, 7.352, 5.157], [3.415, 0.221, 6.017], [7.674, 3.905, 10.111], [2.643, 8.57, 9.86], [9.588, 9.929, 8.021], [5.401, 5.828, 11.16], [1.135, 3.222, 12.306], [8.119, 10.026, 12.391], [7.849, 1.303, 7.771], [10.303, 8.498, 8.07], [2.657, 5.803, 8.331], [1.592, 6.118, 9.521], [7.112, 9.356, 7.389], [8.732, 4.411, 6.183], [4.313, 8.902, 7.568], [8.168, 8.371, 5.156], [1.108, 1.787, 9.305], [1.318, 1.108, 14.119], [0.018, 8.152, 9.623], [4.19, 2.051, 7.707], [7.878, 3.098, 5.691], [2.254, 1.721, 19.599], [4.062, 5.674, 19.978], [0.365, 5.762, 19.946], [8.063, 2.281, 16.177], [0.391, 4.039, 23.697], [4.16, 1.52, 15.061], [3.893, 4.039, 23.697], [0.392, 9.288, 23.697], [9.144, 1.63, 21.688], [5.663, 8.659, 18.148], [7.202, 5.608, 16.149], [7.392, 9.287, 23.696], [7.365, 9.781, 18.355], [2.26, 5.492, 15.577], [5.649, 7.246, 19.64], [3.894, 9.287, 23.697], [3.888, 9.699, 18.243], [5.643, 9.605, 21.877], [5.641, 1.632, 21.688], [9.144, 9.604, 21.876], [3.932, 0.474, 20.01], [0.039, 0.764, 16.556], [5.7, 1.91, 19.553], [2.142, 8.137, 23.268], [3.889, 6.847, 23.635], [2.486, 0.854, 17.786], [9.144, 2.888, 23.27], [4.372, 5.123, 16.084], [3.893, 5.472, 22.167], [7.395, 4.038, 23.698], [7.395, 6.846, 23.638], [3.894, 1.598, 23.644], [9.149, 7.242, 19.606], [2.142, 4.357, 21.879], [2.273, 5.711, 18.058], [3.846, 8.23, 19.803], [9.144, 4.352, 21.875], [5.643, 2.887, 23.27], [9.144, 8.137, 23.268], [3.81, 3.022, 19.465], [0.393, 6.846, 23.641], [3.894, 0.225, 22.172], [2.137, 6.883, 21.683], [0.325, 8.304, 19.844], [0.394, 1.597, 23.643], [5.622, 0.714, 17.908], [7.48, 4.489, 18.296], [9.383, 2.103, 19.612], [2.145, 1.635, 21.689], [8.974, 0.614, 18.5], [2.223, 1.545, 15.811], [2.143, 2.889, 23.272], [2.263, 3.43, 16.444], [5.756, 3.406, 17.883], [2.072, 7.25, 19.557], [5.644, 4.355, 21.879], [5.644, 6.88, 21.685], [4.032, 4.592, 18.233], [7.451, 8.275, 19.862], [0.52, 0.618, 20.019], [1.541, 5.348, 13.856], [7.394, 0.222, 22.17], [0.392, 5.474, 22.167], [9.08, 8.478, 17.802], [7.466, 2.964, 19.734], [7.393, 1.596, 23.639], [0.394, 0.225, 22.17], [7.306, 5.676, 19.976], [7.395, 5.472, 22.168], [9.146, 6.88, 21.685], [5.643, 8.137, 23.267], [2.144, 9.609, 21.88], [6.54, 1.1, 13.931], [2.066, 8.705, 18.111], [5.585, 6.057, 17.944], [9.063, 6.85, 16.114], [0.829, 3.104, 19.305], [7.963, 4.01, 12.06], [5.418, 7.535, 15.501], [6.097, 1.578, 16.015], [0.275, 1.504, 12.484], [2.843, 7.368, 15.305], [6.01, 3.673, 12.563], [9.163, 0.597, 14.443], [0.371, 4.724, 18.151], [1.154, 7.463, 11.838], [0.269, 9.828, 18.168], [9.0, 5.96, 18.051], [0.342, 5.539, 16.336], [4.648, 0.555, 13.168], [3.881, 9.604, 16.26], [0.102, 6.47, 13.143], [9.911, 7.69, 14.525], [7.034, 0.395, 20.068]]}, "run_times": ["melt and quench of 2 cells with the learned potential PET-MAD, 64 runs (166 atoms): 2,500 to 6,075 s each on 4 vCPUs (AMD EPYC, Intel Xeon).", "r²SCAN relaxation, 127 runs (166 atoms): 131 to 1,155 s each on 16 vCPUs (AMD EPYC, Intel Xeon).", "HSE06 single point, 4 runs (166 atoms): 437 to 1,219 s each on 16 vCPUs (AMD EPYC, Intel Xeon)."]}